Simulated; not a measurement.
{"formula": "Tl3Mn2ScSe6", "space_group": "C2/m", "property": "band gap", "method": {"name": "HSE06, without phonons or spin–orbit coupling", "program": "dft", "known_error": "In our tests HSE06 left no gap in two magnets that are measured to have one of about 1 eV or more."}, "notes": ["The calculation keeps the crystal's symmetry, so it could miss a gap that needs orbitals or charges to order, or atoms to pair.", "The remaining notes are on the crystal's structure and ground state.", "Without a U, r²SCAN can turn an insulating sulfide or selenide with moments into a metal, as r²SCAN did GaV₄S₈ in our tests, though most such metals had no gap in HSE06 either.", "r²SCAN can give a metal moments that are too large, or that the real one lacks, and can choose the wrong order."], "structure": {"cell": {"a": 6.767, "b": 11.688, "c": 7.806, "beta": 106.51}, "sites": [["Tl", "2a", 0, 0, 0], ["Tl", "4g", 0, 0.3383, 0], ["Mn", "4h", 0, 0.1673, 0.5], ["Sc", "2d", 0, 0.5, 0.5], ["Se", "4i", 0.2192, 0, 0.688], ["Se", "8j", 0.2347, 0.3284, 0.6929]], "relaxed_in": "r²SCAN", "starting_structure": "a calculated one from the Alexandria database"}, "values": {"band_gap_eV": 0.0}, "ground_state": {"method": "r²SCAN", "program": "dft", "energy_above_hull_meV_per_atom": 31, "band_gap_eV": 0.0, "band_gap_with_spin_orbit_eV": 0.0, "magnetic_order": "ferromagnetic"}, "notes_on_the_results": {"notes": ["Neither spin has a gap at the Fermi level in HSE06."]}, "run_times": {"this_property": ["HSE06 single point with band energies, 2 runs (12 atoms, 48 k-points, bands at 11 k-points, spin-polarised): 1.8 to 1.9 min each on 16 vCPUs (Intel Xeon).", "PBEsol+U single point, 2 runs (12 atoms, 12 k-points, spin-polarised): 9 to 10 s each on 4 vCPUs (Intel Xeon).", "PBEsol+U search for the lowest filling of the orbitals (12 atoms, 12 k-points, spin-polarised, light settings): 12 s on 4 vCPUs (Intel Xeon).", "Together these used 61 vCPU-minutes."]}}